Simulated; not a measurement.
{"formula": "Cu2MgSiS4", "space_group": "Pmn2_1", "property": "relaxed structure and ground state", "method": {"name": "r²SCAN+D4", "program": "dft", "in_general": "The crystal is relaxed with density functional theory in a plane-wave PAW code, using r²SCAN+D4, with spin. That is r²SCAN, a meta-GGA functional, with the D4 correction for dispersion forces. DFT starts from a learned potential's guess (PET-MAD or PET-OMat) where that lies near the starting structure, and from the starting structure too where the guess goes far. A few collinear magnetic orders are tried wherever a moment survives, and the relaxation keeps the starting symmetry unless such an order lowers it. All this is at 0 K, for perfectly ordered crystals, without zero-point energy, spin–orbit coupling or a Hubbard U. D4 adds an attraction between pairs of atoms, whose strength goes by their elements, their numbers of neighbours and their estimated charges, and a term for triples. For many elements the pairs' strength can change abruptly with the number of neighbours, which put steps of up to 40 meV per atom in the energies of their measured crystals as we scaled the cells. Such steps turned up with Be, Na, Mg, K, Ca, Cr, Mn, Fe, Co, Ni, Rb, Sr, Tc, Ru, Pd, In, Sn, Cs, Ba, Eu, Re, Os, Tl and Pb, though seldom with some of them. Smaller ones, of up to about 7 meV per atom, also turned up with some of the other elements, most often Mo and W."}, "notes": ["The dispersion term of r²SCAN+D4 can change abruptly with an atom's number of neighbours. As we scaled measured crystals' cells, this put steps of up to 29 meV per atom in the energies of some with Mg. We didn't check this crystal or its elements' references for such a step. One could make its cell and energy wrong."], "values": {"volume_Å3_per_atom": 18.41, "density_g_per_cm3": 3.47, "formation_energy_eV_per_atom": -0.856, "band_gap_eV": 2.28, "least_direct_gap_eV": 2.28, "magnetic_order": "none"}, "structure": {"cell": {"a": 7.513, "b": 6.378, "c": 6.148}, "sites": [["Cu", "4b", 0.2479, 0.1767, 0], ["Mg", "2a", 0, 0.3436, 0.4895], ["Si", "2a", 0, 0.678, 0.9918], ["S", "2a", 0, 0.3581, 0.8884], ["S", "2a", 0, 0.6952, 0.3392], ["S", "4b", 0.2289, 0.8382, 0.8688]], "relaxed_in": "r²SCAN+D4", "starting_structure": "a measured one from the Crystallography Open Database", "before_relaxation": {"space_group": "Pmn2_1", "cell": {"a": 7.563, "b": 6.448, "c": 6.179}, "sites": [["Cu", "4b", 0.2474, 0.1775, 0], ["Mg", "2a", 0, 0.3456, 0.4927], ["Si", "2a", 0, 0.6773, 0.9934], ["S", "2a", 0, 0.3632, 0.8857], ["S", "2a", 0, 0.6917, 0.3361], ["S", "4b", 0.2286, 0.8357, 0.8725]]}}, "measured": ["Measured at an unlisted temperature: a = 7.563 Å, b = 6.448 Å and c = 6.179 Å (Liu et al., Journal of Solid State Chemistry, 2013; COD 1562593). The relaxed volume is 2.2% smaller. In the measured cell, the relaxed fractional coordinates put every atom within 0.04 Å of its measured place."], "notes_on_the_results": {"notes": ["Relaxed Cu₂MgSiS₄: space group Pmn2_1, 16 atoms in the primitive cell, 18.41 Å³ per atom, 3.47 g/cm³", "Neighbours: Cu has 4 S at 2.28 to 2.31 Å [CuS₄ tetrahedron, angles 104 to 112°]. Mg has 4 S (1 at 2.43, 1 at 2.45 and 2 at 2.46 Å) [MgS₄ tetrahedron]. Si has 4 S at 2.14 Å [SiS₄ tetrahedron]. S1 has 1 Si at 2.14 Å, 2 Cu at 2.30 Å and 1 Mg at 2.45 Å. S2 has 1 Si at 2.14 Å, 2 Cu at 2.29 Å and 1 Mg at 2.43 Å. S3 has 1 Si at 2.14 Å, 2 Cu at 2.28 and 2.31 Å and 1 Mg at 2.46 Å. The shortest Cu–Mg distance is 3.60 Å, Cu–Si 3.69 Å, Cu–Cu 3.72 Å and Mg–Si 3.73 Å.", "Formation energy: −0.856 eV per atom, from fcc Cu (space group Fm-3m), hcp Mg (space group P6_3/mmc), Si (space group Fd-3m) and orthorhombic S₈ (space group Fddd).", "Magnetism: no moments survive from a start with parallel spins.", "Band gap (r²SCAN+D4): 2.28 eV, direct, at Γ."]}, "run_times": {"this_calculation": ["r²SCAN+D4 single point, 2 runs (16 atoms): 21 s (150 k-points) and 26 s (36 k-points, spin-polarised) on 4 vCPUs (AMD EPYC).", "r²SCAN+D4 relaxation (16 atoms, 36 k-points, 5 steps): 17 s on 4 vCPUs (AMD EPYC).", "r²SCAN+D4 single point with band energies (16 atoms, 36 k-points, bands at 72 k-points): 14 s on 16 vCPUs (Intel Xeon).", "r²SCAN+D4 single point with band energies (16 atoms, 36 k-points, bands at 11 k-points): 11 s on 4 vCPUs (AMD EPYC).", "Together these used 8.7 vCPU-minutes."]}}